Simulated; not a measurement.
{"step": "cyclo[CH(O)CHCH2CHCHCH]* → cyclo[CH(O)CHCHCHCHCH]* + H*", "face": "Ir(111)", "about": "Part of a network of reactions for the thermal atomic layer deposition of Ir on itself. The slab was cut from the crystal at rev-vdW-DF2's lattice (a = 3.859 Å), and is 11.1 Å thick, with its lowest 67% of atoms held. In rev-vdW-DF2's tests of this slab with Cl, CO and an adatom, a finer k-mesh than the energies' moved an energy of adsorption by up to 0.02 eV (1.0%), a wider cell (where the site was the same) by 0.05 eV (2.3%), and more held layers by 0.06 eV (2.9%), where the percentages are of those energies' mean size.", "method": "Plane-wave PAW DFT in our DFT code. rev-vdW-DF2 made the structures and vibrations, from starts that learned potentials proposed, and r²SCAN+rVV10, optB88-vdW and RPBE are single points on those structures. optB88-vdW is close kin to rev-vdW-DF2, so their agreement shows little, and RPBE has no dispersion, so it binds large fragments too weakly. A star marks what is adsorbed. Each fragment is alone in its cell on a clean face, where a film that grows is crowded and rough. Energies are electronic, with no zero-point energy unless they say so. The slab is Ir96, with its lowest 64 atoms held, in a cell of 1.03 nm² by 27.5 Å, with a dipole correction. Its k-mesh is 2×2 shifted for structures and 3×3 shifted for energies, which are extrapolated from a Gaussian smearing of 0.2 eV. Each energy had a search for lower electronic states. rev-vdW-DF2's also tested for a magnet, and the other methods have spin only where it found one. Wavenumbers are with the slab held still, so by the reduced mass the stretch of a bond to one of its atoms is too low, by up to about half where that atom is much the lighter. Reactants and products are each at their lowest found, and apart, from runs that aren't among those timed here. Atoms count as bonded within 1.22 times the sum of their covalent radii plus 0.1 Å, and hollows of different stacking aren't told apart.", "search": "The learned potential PET-MAD began 18 scans and 40 guesses with the bonds half made, and refined the lowest, which it also tried at 24 other places. Another learned potential climbed from 32 copies of the lowest tops. DFT tried 1 of the lowest paths, and a lower one may exist. Moves between sites and conformers are taken to be faster than the step. One calculator jumped between all these structures, which is the likely cause of any warning on its trajectory's energy.", "known_errors": ["Against 15 barriers of small molecules on Ru, Rh, Ir and NiAl, derived from measurements (three are those of functionals that match molecular beams, one of them RPBE), the mean absolute error was 0.41 eV (46% of the mean size) in rev-vdW-DF2, 0.50 (55%) in r²SCAN+rVV10, 0.35 (39%) in optB88-vdW and 0.16 (18%) in RPBE. On average rev-vdW-DF2 put the 7 from the gas 0.56 eV (77%) too low, the 5 splittings on the surface 0.29 eV (31%) too low and the 3 recombinations 0.28 eV (22%) too high. In rev-vdW-DF2, 29 differences between them of over 0.2 eV (0.87 on average) were 58% off, and 86% had the right sign. So rev-vdW-DF2 missed our pass mark (0.2 eV and 25%, with differences under 50% off and 85% right in sign). RPBE met it. Trends between faces are barely tested. No measured case had a halogen, a precursor or a large ligand, or was on Mo or a silicide.", "A random 162 steps were searched again on PET-MAD alone, about three times as hard and from another seed. In rev-vdW-DF2 its top was over 0.1 eV lower (about 14% of a typical barrier) in 24, and that much higher in 11. Only 10 of the lower ones were converged saddles that lead to the products, and those were at most 0.5 eV lower.", "As a test of the program alone, VASP made r²SCAN+rVV10 single points on the same structures for 1099 steps of smaller fragments without spin. Its barriers differed from our DFT code's by a mean 0.004 eV (0.6% of their mean size), and by at most 0.03."], "outcome": "The top is a saddle that was converged on DFT's forces, with a negative curvature along its mode. DFT relaxations from its two sides gave the structures before and after it. Those could stop at 0.05 eV/Å, so either may be a shelf and no true minimum.", "top_above_the_reactants_eV": {"rev-vdW-DF2": 0.67, "r²SCAN+rVV10": 0.66, "optB88-vdW": 0.73, "RPBE": 0.77, "range": "0.11 eV, 16% of their mean size (0.07 eV without RPBE)"}, "reaction_energy_eV": {"rev-vdW-DF2": -0.29, "r²SCAN+rVV10": -0.38, "optB88-vdW": -0.23, "RPBE": -0.21, "range": "0.17 eV, 61% of their mean size (0.15 eV without RPBE)", "signs": "agree"}, "rates": {"about": "By transition-state theory, at kT/h over the highest in free energy of the top and the two sides, with no tunnelling, diffusion or count of equivalent paths. Where two fragments meet, a constant is per site, and is to be multiplied by both coverages. The adsorbate's atoms vibrate harmonically on a rigid slab, with imaginary modes and those under 50 cm⁻¹ raised to that, which understates the entropy of what is loosely bound.", "°C": [200, 300, 400], "forward": {"rev-vdW-DF2_zero_point_change_to_the_top_eV": -0.17, "rev-vdW-DF2_prefactor_over_the_top_at_300_°C_per_s": "1.2e+13", "log10_rate_constant_per_s": {"rev-vdW-DF2": [7.7, 8.7, 9.4], "r²SCAN+rVV10": [7.8, 8.8, 9.5], "optB88-vdW": [7.0, 8.2, 9.0], "RPBE": [6.6, 7.8, 8.7], "range": [1.2, 1.0, 0.8], "range_without_RPBE": [0.8, 0.6, 0.5]}}, "backward": {"rev-vdW-DF2_zero_point_change_to_the_top_eV": -0.07, "rev-vdW-DF2_prefactor_over_the_top_at_300_°C_per_s": "7.6e+12", "log10_rate_constant_per_s": {"rev-vdW-DF2": [3.3, 5.0, 6.2], "r²SCAN+rVV10": [2.4, 4.3, 5.6], "optB88-vdW": [3.3, 5.0, 6.2], "RPBE": [3.2, 4.9, 6.1], "range": [0.9, 0.7, 0.6], "range_without_RPBE": [0.9, 0.7, 0.6]}}}, "in_rev-vdW-DF2": {"apart": {"cyclo[CH(O)CHCH2CHCHCH]*": "O to 1 Ir; C to 1 Ir (×4)", "H*": "H to 1 Ir", "cyclo[CH(O)CHCHCHCHCH]*": "O to 1 Ir; C to 1 Ir (×5)"}, "along_the_path": {"before": {"eV_against_the_top_on_the_structures_mesh": -0.67, "parting_C10–H11_Å": 1.11, "bonded": "O to 1 Ir; C to 1 Ir (×4)"}, "top": {"eV_against_the_top_on_the_structures_mesh": 0.0, "parting_C10–H11_Å": 1.6, "bonded": "O to 1 Ir; C to 1 Ir (×4); H to 1 Ir"}, "after": {"eV_against_the_top_on_the_structures_mesh": -0.78, "parting_C10–H11_Å": 3.48, "bonded": "O to 1 Ir; C to 1 Ir (×5); H to 2 Ir"}}, "at_the_top": {"bonds_to_the_slab_Å": {"O1–Ir(s)": [2.0], "C4–Ir(s)": [2.14], "C6–Ir(s)": [2.36], "C8–Ir(s)": [2.17], "H11–Ir(s)": [1.68], "C13–Ir(s)": [2.14]}, "own_bonds_Å": {"O1–C2": 1.4, "C2–C4": 1.52, "C4–C6": 1.43, "C6–C8": 1.47, "C8–C10": 1.46, "C2–C13": 1.56, "C10–C13": 1.47}, "bader_charge_e": -0.48, "bader_charges_e": {"O1": -0.93, "C2": 0.57, "C4": -0.08, "C6": -0.08, "C8": -0.08, "C10": -0.03, "C13": -0.1}, "work_function_eV": {"clean": 5.75, "with_it": 4.61}, "d_band_centre_of_the_bonded_atoms_when_clean_eV": -2.13, "largest_move_of_a_slab_atom_Å": 0.13, "wavenumbers_cm-1": "822i 115 139 156 306 345 386 408 457 470 496 515 562 613 669 777 819 839 857 878 911 936 957 998 1028 1052 1077 1122 1197 1256 1270 1300 1326 1344 1382 1696 2814 2977 2988 2993 3029 3037", "structure_Å": "O1 0.00 0.00 2.08; C2 -1.10 -0.69 2.59; H3 -1.01 -0.59 3.70; C4 -1.05 -2.17 2.24; H5 -0.18 -2.70 2.64; C6 -2.27 -2.91 2.15; H7 -2.25 -3.98 2.36; C8 -3.60 -2.28 2.20; H9 -4.37 -2.90 2.68; C10 -3.64 -0.85 2.49; H11 -4.87 -0.21 1.68; H12 -4.30 -0.53 3.32; C13 -2.46 -0.06 2.16; H14 -2.52 0.97 2.55; Ir(s) 0.21 -0.05 0.08; Ir(s) -1.14 -2.46 0.12; Ir(s) -3.92 -2.44 0.06; Ir(s) -5.25 -0.06 0.06; Ir(s) -2.51 -0.01 0.03"}}, "run_times": ["a search for a fragment's poses with the learned potential PET-MAD (110 atoms): 989 s on 16 vCPUs (AMD EPYC).", "a search for a step's saddles with the learned potential PET-MAD (110 atoms): 1,812 s on 16 vCPUs (AMD EPYC).", "rev-vdW-DF2 search for a saddle and its ends in our DFT code, with the learned potential PET-MAD choosing the steps (110 atoms): 831 s on 16 vCPUs (AMD EPYC).", "rev-vdW-DF2 relaxation of a slab in our DFT code (96 atoms): 58 s on 16 vCPUs (AMD EPYC).", "rev-vdW-DF2 single point on a slab in our DFT code, with a search for lower electronic states, 3 runs (96 to 110 atoms): 30 to 670 s each on 16 vCPUs (AMD EPYC).", "r²SCAN+rVV10 single point on a slab in our DFT code, with a search for lower electronic states, 2 runs (96 to 110 atoms): 206 to 406 s each on 16 vCPUs (AMD EPYC).", "optB88-vdW single point on a slab in our DFT code, with a search for lower electronic states, 2 runs (96 to 110 atoms): 52 to 120 s each on 16 vCPUs (AMD EPYC).", "RPBE single point on a slab in our DFT code, with a search for lower electronic states, 2 runs (96 to 110 atoms): 39 to 98 s each on 16 vCPUs (AMD EPYC).", "searches for saddles and their ends with a learned potential, and not DFT (110 atoms): 24 s on one shared H100.", "rev-vdW-DF2 force constants of an adsorbate by finite differences in our DFT code, 3 runs (110 atoms): 718 to 1,024 s each on 16 vCPUs (AMD EPYC)."]}